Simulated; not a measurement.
{"formula": "YIr2GaSi", "space_group": "P4/nmm", "property": "Bader charges", "method": {"name": "r²SCAN, with Bader's analysis of the density", "program": "our DFT code", "known_error": "In our tests on over 100 crystals, our DFT code's and VASP's mean charges of an element differed by 0.01 e in the median, and by about 0.3 e at most, in perchlorates, where our DFT code's match a calculation with all the electrons."}, "notes": ["Sites are numbered by element in the order of the structure's list, and are given only where an element's atoms differ by 0.05 e or more.", "A Bader charge is not an oxidation state: in a salt it's usually smaller, and in an alloy it also counts how the atoms share the space.", "Our own script averages the atoms' charges, and gives any maximum of the density on a bond between two like atoms of a non-metal or metalloid to those atoms.", "Electrons between the atoms, as in an electride, count as an atom's unless the density has a maximum there.", "The values leave out spin–orbit coupling."], "values": {"mean_charges_e": {"Y": 1.85, "Ir": -1.77, "Ga": 0.42, "Si": 1.27}, "charges_of_unlike_sites_e": {"Ir1": -1.58, "Ir2": -1.96}, "mean_basin_volumes_Å3": {"Y": 14.5, "Ir": 23.8, "Ga": 13.7, "Si": 9.8}}, "structure": {"origin_choice": 2, "cell": {"a": 4.087, "c": 10.244}, "sites": [["Y", "2c", 0.25, 0.25, 0.2462], ["Ir", "2a", 0.75, 0.25, 0], ["Ir", "2c", 0.25, 0.25, 0.6467], ["Ga", "2b", 0.75, 0.25, 0.5], ["Si", "2c", 0.25, 0.25, 0.8754]], "relaxed_in": "r²SCAN", "starting_structure": "a calculated one, made by putting other elements into a structure from the Materials Project or the Crystallography Open Database and relaxing it with the learned potential PET-OMat"}, "ground_state": {"method": "r²SCAN", "program": "our DFT code", "energy_above_hull_meV_per_atom": 0, "magnetic_order": "none"}, "run_times": {"this_property": ["Our DFT code, r²SCAN single point with Bader charges (10 atoms, 576 k-points): 57 s on 4 vCPUs (AMD EPYC)."]}}